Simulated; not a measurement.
{"formula": "Ca2ZrIr4Ge3", "space_group": "P-4m2", "property": "Mössbauer parameters", "of": {"nucleus": "193Ir"}, "method": {"name": "r²SCAN", "program": "dft", "known_error": "These runs use's own PAW data, which differ from the ground state's."}, "notes": ["Spin–orbit coupling is left out, which can move the gradients at and beside Ir. In our tests it moved some heavy elements' by next to nothing, and Bi's in Bi₂Se₃ by over half."], "values": {"sites": {"Ir1": {"isomer_shift_mm_per_s": -0.39, "quadrupole_splitting_mm_per_s": 2.96, "Vzz_1e21_V_per_m2": 19.2, "asymmetry": 0, "Vzz_axis": "along c"}, "Ir2": {"isomer_shift_mm_per_s": -0.4, "quadrupole_splitting_mm_per_s": 2.28, "Vzz_1e21_V_per_m2": 14.8, "asymmetry": 0, "Vzz_axis": "along c"}, "Ir3": {"isomer_shift_mm_per_s": 1.3, "quadrupole_splitting_mm_per_s": 5.06, "Vzz_1e21_V_per_m2": 29.9, "asymmetry": 0.78, "Vzz_axis": "at right angles to c"}}, "mean_isomer_shift_mm_per_s": 0.45}, "structure": {"cell": {"a": 4.155, "c": 10.865}, "sites": [["Ca", "2g", 0, 0.5, 0.2692], ["Zr", "1a", 0, 0, 0], ["Ir", "1c", 0.5, 0.5, 0.5], ["Ir", "1d", 0, 0, 0.5], ["Ir", "2g", 0, 0.5, 0.8534], ["Ge", "1b", 0.5, 0.5, 0], ["Ge", "2g", 0, 0.5, 0.6238]], "relaxed_in": "r²SCAN", "starting_structure": "a calculated one from the Alexandria database"}, "ground_state": {"method": "r²SCAN", "program": "dft", "energy_above_hull_meV_per_atom": 25, "magnetic_order": "none"}, "notes_on_the_results": {"notes": ["The parameters are for atoms at rest. Velocities are for the γ ray of 73 keV. The splitting has the sign of eQVzz, for the ground level's tabulated quadrupole moment Q of +751 mb (Stone, IAEA, INDC(NDS)-0833, 2021). A site's number counts its element's sites in the structure's order.", "By Löwdin's projections in the DFT code, Ir1's d orbitals hold 8.13 electrons, and dxy + dx²−y² − (dxz + dyz)/2 − dz² is −0.23, with z along the axis of Vzz; Ir2's d orbitals hold 8.12 electrons, and dxy + dx²−y² − (dxz + dyz)/2 − dz² is −0.20, with z along the axis of Vzz; Ir3's d orbitals hold 8.14 electrons, and dxy + dx²−y² − (dxz + dyz)/2 − dz² is −0.06, with z along the axis of Vzz. These counts move charge from anions to cations, so they compare only between sites with like neighbours, and to about 0.03 electron. A positive imbalance makes Vzz more positive, but uneven p orbitals, which aren't counted, often outweigh it.", "The isomer shift is against Ir metal, from the density at the nucleus by a straight line that is fitted to the measured shifts of 7 sites. So few sites make the known error itself unsure, and five of them are complex ions, which we calculated in salts of our own choice."]}, "run_times": {"this_property": ["r²SCAN single point with electric field gradients (10 atoms, 2,000 k-points): 2.3 min on 4 vCPUs (Intel Xeon).", "r²SCAN single point with electric field gradients on a coarser k-mesh as a check (10 atoms, 968 k-points): 1.7 min on 4 vCPUs (Intel Xeon).", "r²SCAN single point (10 atoms, 432 k-points): 33 s on 4 vCPUs (AMD EPYC).", "Together these used 18 vCPU-minutes."]}}